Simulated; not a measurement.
{"formula": "Ca2Pd3Al", "space_group": "R-3m", "property": "surface energy and work function", "of": {"face": "(0 1 -1 2)", "termination": "half a plane of PdAl, with Ca at 0.98 Å beneath it as cut"}, "method": {"name": "r²SCAN on a slab", "program": "dft", "known_error": "In our r²SCAN tests, work functions were 0.2 eV too low on average and up to 0.7 (37 faces of 16 crystals), and five elements' mean surface energies within 21% of measurement; compounds' are untested."}, "notes": ["The surface stress is rough: in our test on one face of a metal, it went from 0.8 to 1.9 N/m with the mesh and the thickness.", "The cut leaves half of one plane on each side, and a face that ends in a whole plane can have very different values.", "The cut breaks 23.7 Ca–Pd (2.99 to 3.24 Å), 10.1 Ca–Al (3.31 Å), 6.8 Ca–Ca (3.13 to 3.40 Å), 6.8 Pd–Al (2.61 Å) and 6.8 Pd–Pd (2.83 Å) bonds per nm², for the two new faces together.", "The slab is bare and stoichiometric. A learned potential (PET-OMat) chose its cut and starting positions, from which r²SCAN relaxed it. A reconstruction may have been missed, and no other thickness was tried."], "structure": {"cell": {"a": 5.668, "c": 12.194}, "sites": [["Ca", "6c", 0, 0, 0.3718], ["Pd", "9d", 0.5, 0, 0.5], ["Al", "3a", 0, 0, 0]], "relaxed_in": "r²SCAN", "starting_structure": "a calculated one from the Alexandria database", "slab": {"atoms": 48, "thickness_A": 15.3, "surface_cell": {"a": 5.22, "b": 11.34, "gamma": 90.0}}}, "values": {"surface_energy_J_per_m2": 1.08, "work_function_eV": 3.32, "tensile_surface_stress_averaged_over_directions_N_per_m": 1.5, "outer_atoms_move_out_from_slab_middle_A": {"Al": -0.2, "Pd": -0.2}}, "ground_state": {"method": "r²SCAN", "program": "dft", "energy_above_hull_meV_per_atom": 0, "magnetic_order": "none"}, "notes_on_the_results": {"notes": ["Another cut of this face gives 1.11 J/m², as the mean of its two sides."]}, "run_times": {"this_property": ["The learned potential PET-OMat, first guess at the structure, which DFT may not use (6 atoms): 20 s on 4 vCPUs (Intel Xeon).", "The learned potential PET-OMat, screening and relaxations of candidate slabs, 3 runs (at most 112 atoms): from 27 s (1 face) to 3.0 min (12 faces) on 16 vCPUs, summing to 4.0 min.", "r²SCAN relaxation in a fixed cell, 6 runs (cell with vacuum): from 16 s (18 atoms, 49 k-points, 4 steps) to 2.2 min (48 atoms, 28 k-points, 4 steps) on 16 vCPUs, summing to 6.1 min.", "r²SCAN single point, 9 runs: from 10 s (24 atoms, 100 k-points, cell with vacuum) to 2.4 min (36 atoms, 66 k-points, cell with vacuum) on 16 vCPUs, summing to 8.8 min.", "r²SCAN single point, 3 runs (6 atoms): from 73 s (1,815 k-points) to 2.6 min (1,870 k-points) on 4 vCPUs (Intel Xeon), summing to 5.0 min.", "Together these used 5.4 vCPU-hours.", "These runs were for 6 cuts of its faces together."]}}